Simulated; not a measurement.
{"formula": "LaPdAu11", "space_group": "C2/m", "property": "shifts of the vibrations at Γ with pressure", "method": {"name": "harmonic modes at Γ, from force constants by perturbation theory in r²SCAN, in cells with 2% less and more volume, with the shape and atoms relaxed", "program": "The DFT code, with our own scripts for the modes and their slopes", "known_error": "In our only test on a metal, Sb, the slope was nearly twice the measured one, while in 14 insulators without moments, half of 62 measured slopes, all under 10 cm⁻¹ per GPa, were met within 0.4."}, "notes": ["A Grüneisen parameter is −d ln ν/d ln V, and a slope is that times the frequency over the bulk modulus, both at zero pressure and 0 K.", "Under 50 cm⁻¹ neither a Grüneisen parameter nor a slope counts as a value, since a small error in the forces can change them much.", "In our tests, two codes' Grüneisen parameters differed by up to 0.15 for lines above 170 cm⁻¹, and mostly by up to 0.4 for those from 90 to 150, and none under 90 was compared. For a line near 90 cm⁻¹ that pressure softens fast, they were −5.9 and −4.4.", "The cell's angles change too, so the axes' changes needn't add up to the volume's.", "The k-points can move a metal's low modes far: in our tests a denser mesh raised one by half in one metal, and made a large imaginary one real in another.", "Wavevectors q are in the reciprocal axes of the conventional cell.", "The values leave out spin–orbit coupling."], "caution": "Some of these results are doubtful; see the notes after them.", "structure": {"cell": {"a": 5.597, "b": 13.542, "c": 7.082, "beta": 112.24}, "sites": [["La", "2a", 0, 0, 0], ["Pd", "2c", 0, 0, 0.5], ["Au", "2d", 0, 0.5, 0.5], ["Au", "4e", 0.25, 0.25, 0], ["Au", "8j", 0.1089, 0.3932, 0.2158], ["Au", "8j", 0.1611, 0.1708, 0.3521]], "relaxed_in": "r²SCAN", "starting_structure": "a calculated one from the Alexandria database"}, "values": {"highest_mode_slope_cm-1_per_GPa": 4.2, "highest_mode_gruneisen_parameter": 2.65, "least_gruneisen_parameter_of_modes_from_50_cm-1": 2.2, "modes": [{"frequency_cm-1": 33, "symmetry": "Bg", "allowed_in": "Raman", "gruneisen_parameter": null, "slope_cm-1_per_GPa": null, "kinetic_energy_and_motion": "Au 100%"}, {"frequency_cm-1": 43, "symmetry": "Ag", "allowed_in": "Raman", "gruneisen_parameter": null, "slope_cm-1_per_GPa": null, "kinetic_energy_and_motion": "Au 100%"}, {"frequency_cm-1": 73, "symmetry": "Ag", "allowed_in": "Raman", "gruneisen_parameter": 5.1, "slope_cm-1_per_GPa": 2.9, "kinetic_energy_and_motion": "Au 100%"}, {"frequency_cm-1": 84, "symmetry": "Ag", "allowed_in": "Raman", "gruneisen_parameter": 2.8, "slope_cm-1_per_GPa": 1.8, "kinetic_energy_and_motion": "Au 100%"}, {"frequency_cm-1": 87, "symmetry": "Ag", "allowed_in": "Raman", "gruneisen_parameter": 3.9, "slope_cm-1_per_GPa": 2.6, "kinetic_energy_and_motion": "Au 100%"}, {"frequency_cm-1": 92, "symmetry": "Ag", "allowed_in": "Raman", "gruneisen_parameter": 2.8, "slope_cm-1_per_GPa": 2.0, "kinetic_energy_and_motion": "Au 100%"}, {"frequency_cm-1": 118, "symmetry": "Bg", "allowed_in": "Raman", "gruneisen_parameter": 2.6, "slope_cm-1_per_GPa": 2.4, "kinetic_energy_and_motion": "Au 100%"}, {"frequency_cm-1": 154, "symmetry": "Ag", "allowed_in": "Raman", "gruneisen_parameter": 2.4, "slope_cm-1_per_GPa": 2.8, "kinetic_energy_and_motion": "Au 100%"}, {"frequency_cm-1": 167, "symmetry": "Au", "allowed_in": "infrared", "gruneisen_parameter": 2.2, "slope_cm-1_per_GPa": 2.9, "kinetic_energy_and_motion": "Pd 52%, Au 48%"}, {"frequency_cm-1": 207, "symmetry": "Bu", "allowed_in": "infrared", "gruneisen_parameter": 2.65, "slope_cm-1_per_GPa": 4.2, "kinetic_energy_and_motion": "Pd 54%, Au 46%"}], "other_modes_as_cm-1_and_gruneisen_parameter": [[52, 4.7], [53, 2.6], [59, 5.1], [66, 2.7], [75, 5.1], [76, 2.6], [79, 2.5], [80, 2.5], [82, 2.7], [84, 3.1], [89, 3.2], [89, 2.7], [100, 2.4], [110, 3.0], [113, 2.9], [118, 2.6], [138, 2.5], [147, 2.7]], "bulk_modulus_GPa": 129, "percent_change_of_axes_for_1_percent_of_volume": {"a": 0.44, "b": 0.39, "c": 0.18}}, "ground_state": {"method": "r²SCAN", "program": "dft", "energy_above_hull_meV_per_atom": 12, "magnetic_order": "none"}, "notes_on_the_results": {"notes": ["If it's really a metal, free electrons largely hide the infrared lines.", "2 more frequencies, from 156 to 190 cm⁻¹, aren't listed.", "Its harmonic spectrum, by frozen waves, has a mode of 9i cm⁻¹ at q = (1, 0, 1/2), so the crystal may distort at 0 K, and all of this is for the undistorted structure."]}, "run_times": {"this_property": ["r²SCAN relaxation in a fixed cell, 9 runs (13 atoms, 420 k-points): from 56 s (2 steps) to 3.7 min (5 steps) on 16 vCPUs, summing to 15 min.", "r²SCAN DFPT Γ-point phonons with their ground state, 3 runs (13 atoms, 420 k-points): 1.9 to 2.4 h each on 16 vCPUs (Intel Xeon), summing to 6.4 h.", "Together these used 106 vCPU-hours."]}}